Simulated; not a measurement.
{"formula": "CdMnPtO6", "space_group": "P-31c", "property": "magnetic ground state among collinear orders", "method": {"name": "r²SCAN", "program": "dft", "known_error": "On oxides and halides that come out as metals without a U in our tests, it told rightly whether a magnet has a net moment or is an antiferromagnet in 25 of 44, and gave moments to 32 of 38 that have no magnetic order. Its competing phases and elements may have used any of our builds. Put on one zero, their energies agreed within 0.13 meV per atom in nine of ten, but about one magnetic run in fifty ended in another state."}, "notes": ["The moments are spins alone, and a site's is that within a sphere whose radius is about 0.4 of its atom's shortest bond.", "The values with spin–orbit coupling rest on a further run, with no atom moved and the spins started along c. All the others leave it out.", "The polarisation is averaged over about 0.1 eV.", "In our tests r²SCAN made most magnetic metals' net moments too large, a few by over half. A weak moment can be several times too large, and even a large one may not be real.", "Without a U, r²SCAN can turn an insulating oxide or halide with moments into a metal.", "The magnetic orders were compared without spin–orbit coupling, which is strong on Pt, and can change which is lowest."], "caution": "Some of these results are doubtful; see the notes after them.", "values": {"magnetic_order": "ferrimagnetic", "kind_of_order_is_decided_in_this_method": false, "net_moment_μB_per_formula_unit": 1.0, "magnetisation_T": 0.11, "site_moments_μB": {"Mn": 2.41, "Pt": -0.44, "O": -0.18}, "spin_polarisation_at_fermi_level_percent": 98, "whole_band_gap_of_the_insulating_spin_eV": 2.14, "with_spin_orbit": {"sizes_of_spin_moments_μB": {"Mn": 2.4, "Pt": 0.38, "O": 0.16}, "net_spin_moment_μB_per_formula_unit": 1.26}, "without_it_on_the_same_k_points": {"sizes_of_spin_moments_μB": {"Mn": 2.41, "Pt": 0.44, "O": 0.18}, "net_spin_moment_μB_per_formula_unit": 1.0}, "list_of_orders": [{"order": "the ground state's order (spins opposed in all of the Mn–Pt pairs at 2.92 Å and all at 4.77 Å)", "energy_meV_per_magnetic_atom": -12.7}, {"order": "spins opposed in none of the Mn–Pt pairs at 2.92 Å and all at 4.77 Å", "energy_meV_per_magnetic_atom": -12.0}, {"order": "spins opposed in all of the Mn–Pt pairs at 2.92 Å and half at 4.77 Å", "energy_meV_per_magnetic_atom": -7.9}, {"order": "spins opposed in none of the Mn–Pt pairs at 2.92 Å and half at 4.77 Å", "energy_meV_per_magnetic_atom": -6.3}, {"order": "parallel spins", "energy_meV_per_magnetic_atom": 0}]}, "structure": {"cell": {"a": 5.059, "c": 9.448}, "sites": [["Cd", "2b", 0, 0, 0], ["Mn", "2c", "1/3", "2/3", 0.25], ["Pt", "2d", "2/3", "1/3", 0.25], ["O", "12i", 0.0109, 0.3727, 0.14]], "relaxed_in": "r²SCAN", "starting_structure": "a calculated one from the Alexandria database"}, "ground_state": {"method": "r²SCAN", "program": "dft", "energy_above_hull_meV_per_atom": 119}, "notes_on_the_results": {"notes": ["By their coarse meshes of k-points, the list's energies can be several meV off.", "The magnetic order is undecided, since the lowest states are too close to rank with confidence. One of them has opposed spins and no net moment, and the values are for another. Spins are opposed in all of the Mn–Pt pairs at 2.92 Å.", "This is the lowest state found from 18 collinear starts. The list's distances and energies, per Mn or Pt atom, are from rougher runs with fewer k-points, on the structure relaxed from parallel spins. With the two compared states relaxed and with the full k-points, this state lies 23 meV per Mn or Pt atom below parallel spins. The list leaves out further states, from −3.4 up.", "The Mn and Pt ions lie on a symmetry axis and, by a rough count from the net moment, may have their d level partly filled, and no run started from a Jahn–Teller distortion that alternates from ion to ion. So r²SCAN could have missed a gap that needs such a distortion, or an order of the orbitals or charges.", "It is a half-metal, with its gap in the minority spin.", "Spin–orbit coupling takes the ground state's density of states at the Fermi level from 0.32 to 0.41 per eV per atom."]}}